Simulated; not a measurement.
{"formula": "RbTl2PbBr5", "space_group": "Immm", "property": "electric field gradients and quadrupole couplings", "method": {"name": "r²SCAN+rVV10", "program": "dft", "known_error": "In our tests on 74 crystals, 83 quadrupole couplings of various elements lay typically 10% from the measured ones, and within 25% four times in five, though small ones can be far off."}, "notes": ["The gradients are for atoms at rest. Vzz is the tensor's principal value of largest size. A coupling is the size of eQVzz/h, for the isotope's tabulated quadrupole moment Q (Stone, IAEA, INDC(NDS)-0833, 2021). A site's number counts its element's sites in the structure's order.", "Spin–orbit coupling is left out, which can move the gradients at and beside Tl and Pb. In our tests it moved some heavy elements' by next to nothing, and Bi's in Bi₂Se₃ by over half.", "We haven't compared a gradient at Tl and Pb with measurement, so the known error doesn't cover it.", "The remaining notes are on the crystal's structure and ground state.", "Without spin–orbit coupling, the gap in r²SCAN+rVV10 of a halide of Tl or Pb is typically about 10% too narrow.", "With spin–orbit coupling a gap in r²SCAN+rVV10 is usually too narrow, so it needn't be nearer the real one than the gap without."], "caution": "Some of these results are doubtful; see the notes after them.", "structure": {"cell": {"a": 5.682, "b": 7.863, "c": 16.048}, "sites": [["Rb", "2a", 0, 0, 0], ["Tl", "4j", 0.5, 0, 0.2929], ["Pb", "2c", 0.5, 0.5, 0], ["Br", "2d", 0.5, 0, 0.5], ["Br", "8l", 0, 0.2567, 0.3631]], "relaxed_in": "r²SCAN+rVV10", "starting_structure": "a calculated one from the Alexandria database"}, "values": {"sites": {"Rb": {"Vzz_1e21_V_per_m2": 1.05, "asymmetry": 0.92, "isotope": "87Rb", "quadrupole_coupling_size_MHz": 3.38, "highest_NQR_line_MHz": 1.91}, "Tl": {"Vzz_1e21_V_per_m2": -11.1, "asymmetry": 0.83}, "Pb": {"Vzz_1e21_V_per_m2": 4.82, "asymmetry": 0.48}, "Br1": {"Vzz_1e21_V_per_m2": 14.6, "asymmetry": 0.05, "Vzz_axis": "along a (towards a neighbouring Pb)", "isotope": "79Br", "quadrupole_coupling_size_MHz": 109, "highest_NQR_line_MHz": 54.6}, "Br2": {"Vzz_1e21_V_per_m2": 11.6, "asymmetry": 0.49, "Vzz_axis": "along its bonds to Pb and Tl", "isotope": "79Br", "quadrupole_coupling_size_MHz": 86.9, "highest_NQR_line_MHz": 45.1}}}, "ground_state": {"method": "r²SCAN+rVV10", "program": "dft", "energy_above_hull_meV_per_atom": 103, "magnetic_order": "none"}, "notes_on_the_results": {"notes": ["By Löwdin's projections, Br1's p orbital along the axis of Vzz holds 1.66 electrons, and the two across it 1.87 each on average; Br2's p orbital along the axis of Vzz holds 1.71 electrons, and the two across it 1.89 each on average. These counts move charge from anions to cations, so they compare only between sites with like neighbours, and to about 0.03 electron. In our tests such counts followed large changes of a gradient, but not always those of about 10%.", "Where the asymmetry is near 1, Vzz's sign and axis say little."]}, "run_times": {"this_property": ["r²SCAN+rVV10 single point with electric field gradients (9 atoms, 120 k-points): 10 s on 4 vCPUs (AMD EPYC).", "r²SCAN+rVV10 single point (9 atoms, 120 k-points): 16 s on 4 vCPUs (AMD EPYC).", "Together these used 1.7 vCPU-minutes."]}}